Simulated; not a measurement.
{"formula": "K2NaInAs2", "space_group": "Ibam", "property": "Seebeck coefficient against doping and temperature", "of": {"carriers": "holes"}, "method": {"name": "Boltzmann equation at a constant relaxation time, on r²SCAN's bands with spin–orbit coupling and without rVV10", "program": "The DFT code and BoltzTraP2 26.3.1", "known_error": "In our only tests with gaps over 1 eV in r²SCAN, on three oxides and TiCoSb, whose gaps reach 2.2 eV, it fell short of all 14 measured coefficients, typically by a third."}, "notes": ["BoltzTraP2 interpolated the bands from 114 k-points that symmetry leaves distinct, and misses further points near the edges by about 1 meV.", "Each mass is that of one parabolic band with as many holes and the same conductivity or Seebeck coefficient.", "While one sign of carrier conducts, the coefficient depends on how the relaxation time changes with energy, and not on its length. The second set of values has scattering in proportion to the density of states, which in doped crystals missed measurements by more, nearly always falling short, and sometimes had the wrong sign.", "The highest power factor is sought among the dopings of 10¹⁷ to 10²¹ per cm³ that give the coefficient the carriers' own sign, and leave the Fermi level within 0.5 eV of the gap.", "Doping only moves the Fermi level in the static crystal's bands, which is crude at 10²¹ per cm³. Phonon drag and polarons are left out, and whether the crystal can be so doped or so heated isn't calculated.", "The remaining notes are on the crystal's structure and ground state.", "A real form can lie above another if it is made at high pressure or temperature. DFT can also misrank two forms, as r²SCAN puts rutile above anatase, and hcp Co above bcc.", "The gap in r²SCAN+rVV10 is typically 20 to 30% too narrow, by our tests."], "caution": "Some of these results are doubtful; see the notes after them.", "values": {"net_doping_per_cm3": [1e+18, 1e+19, 1e+20, 1e+21], "seebeck_coefficient_microvolt_per_K": {"300 K": [557, 360, 169, 46], "600 K": [649, 451, 257, 99], "900 K": [682, 516, 320, 145]}, "seebeck_coefficient_with_scattering_by_density_of_states_microvolt_per_K": {"300 K": [518, 320, 127, -14], "600 K": [594, 396, 199, 23], "900 K": [-39, 440, 255, 71]}, "seebeck_coefficient_by_axis_microvolt_per_K": {"a": {"300 K": [552, 354, 161, 29], "600 K": [635, 437, 242, 82], "900 K": [680, 501, 306, 132]}, "b": {"300 K": [649, 451, 258, 149], "600 K": [804, 606, 410, 225], "900 K": [441, 645, 452, 252]}, "c": {"300 K": [567, 370, 181, 61], "600 K": [667, 469, 275, 112], "900 K": [699, 529, 333, 152]}}, "conductivity_over_relaxation_time_1e18_per_ohm_m_s": {"300 K": [0.024, 0.24, 2.2, 11], "600 K": [0.015, 0.15, 1.4, 8.8], "900 K": [0.01, 0.098, 0.94, 7.0]}, "conductivity_over_relaxation_time_by_axis_1e18_per_ohm_m_s": {"a": {"300 K": [0.047, 0.47, 4.1, 17], "600 K": [0.027, 0.27, 2.5, 14], "900 K": [0.017, 0.16, 1.6, 11]}, "b": {"300 K": [0.00028, 0.0028, 0.031, 0.55], "600 K": [0.00048, 0.0048, 0.05, 0.67], "900 K": [0.00081, 0.0063, 0.064, 0.72]}, "c": {"300 K": [0.025, 0.25, 2.3, 15], "600 K": [0.018, 0.17, 1.7, 12], "900 K": [0.013, 0.12, 1.2, 9.5]}}, "undoped_seebeck_coefficient_microvolt_per_K": {"900 K": -591}, "undoped_seebeck_coefficient_with_scattering_by_density_of_states_microvolt_per_K": {"900 K": -630}, "undoped_seebeck_coefficient_by_axis_microvolt_per_K": {"a": {"900 K": -511}, "b": {"900 K": -701}, "c": {"900 K": -578}}, "undoped_conductivity_over_relaxation_time_1e18_per_ohm_m_s": {"900 K": 0.0052}, "undoped_conductivity_over_relaxation_time_by_axis_1e18_per_ohm_m_s": {"a": {"900 K": 0.0054}, "b": {"900 K": 0.0046}, "c": {"900 K": 0.0057}}, "undoped_carriers_of_each_sign_per_cm3": {"900 K": 4e+16}, "fermi_level_below_the_valence_band_top_eV": {"300 K": [-0.12, -0.06, 0.01, 0.14], "600 K": [-0.29, -0.17, -0.05, 0.11], "900 K": [-0.5, -0.32, -0.14, 0.07]}, "conductivity_mass_in_electron_masses": {"300 K": [1.2, 1.2, 1.3, 2.6], "600 K": [1.9, 1.9, 2.0, 3.2], "900 K": [2.9, 2.9, 3.0, 4.0]}, "seebeck_mass_in_electron_masses": {"300 K": [1.6, 1.6, 1.6, 1.5], "600 K": [1.7, 1.7, 1.7, 1.8], "900 K": [1.8, 1.8, 1.9, 1.9]}, "highest_power_factor_over_relaxation_time_1e10_W_per_m_K2_s": {"300 K": 6.1, "600 K": 11, "900 K": 15}, "doping_at_that_power_factor_per_cm3": {"300 K": 9e+19, "600 K": 3e+20, "900 K": 6e+20}, "seebeck_coefficient_at_that_power_factor_microvolt_per_K": {"300 K": 174, "600 K": 174, "900 K": 176}, "gap_of_these_bands_eV": 1.19}, "structure": {"cell": {"a": 6.72, "b": 15.215, "c": 6.738}, "sites": [["K", "8j", 0.2385, 0.175, 0], ["Na", "4a", 0, 0, 0.25], ["In", "4b", 0.5, 0, 0.25], ["As", "8j", 0.2192, 0.398, 0]], "relaxed_in": "r²SCAN+rVV10", "starting_structure": "a measured one from the Crystallography Open Database"}, "ground_state": {"method": "r²SCAN+rVV10", "program": "dft", "energy_above_hull_meV_per_atom": 9, "magnetic_order": "none"}, "notes_on_the_results": {"notes": ["The undoped crystal's own electrons and holes change the coefficient by 10 μV/K or more up to 10¹⁸ per cm³ at 900 K, and the second set's often at heavier doping and lower temperature too. Those values hang on the gap, and on giving electrons and holes the same relaxation time. r²SCAN usually makes a gap too narrow. HSE06 gives these bands a gap of 1.37 eV.", "The bands have a gap of 1.19 eV, against a gap of 1.23 eV without spin–orbit coupling.", "Within 0.3 eV of their top, the valence bands have maxima at Γ (one valley) and at Γ (one valley, 0.15 eV lower).", "The undoped values hang on the gap, and the coefficient above all on the assumption that electrons and holes have the same relaxation time. At 900 K they hold only for a perfect crystal, since a real one's defects can outnumber so few carriers. At 300 and 600 K the gap is too wide for the sums to give them.", "The values without an axis are for grains of all orientations side by side. It can conduct under 5% as well along b as it does at best, so the coefficient there is of little use, and a few carriers of the other sign can set it.", "The remaining notes are on the crystal's structure and ground state.", "The crystal lies 9 meV per atom above another structure of this formula, one built by analogy with a form of K₂LiInAs₂, in space group Cmce."]}, "run_times": {"this_property": ["r²SCAN single point, 2 runs (12 atoms): 11 s (32 k-points) and 16 s (120 k-points) on 4 vCPUs (AMD EPYC).", "r²SCAN single point with band energies (12 atoms, 32 k-points, bands at 61 k-points): 10 s on 16 vCPUs (AMD EPYC).", "r²SCAN single point with band energies (12 atoms, 32 k-points, bands at 15 k-points): 12 s on 4 vCPUs (AMD EPYC).", "r²SCAN+SOC single point with band energies, 4 runs (12 atoms, 32 k-points): from 9 s (bands at 4 k-points) to 26 s (bands at 69 k-points) on 16 vCPUs (AMD EPYC), summing to 73 s.", "BoltzTraP2, band interpolation and Boltzmann transport (12 atoms, 9 bands, 114 irreducible k-points): 8 s on 4 vCPUs (AMD EPYC).", "BoltzTraP2, band interpolation and search for valleys (12 atoms, 9 bands, 114 irreducible k-points): 5 s on 4 vCPUs (AMD EPYC).", "Together these used 26 vCPU-minutes."]}}